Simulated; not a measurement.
{"formula": "CuSc6S5", "space_group": "C2/m", "property": "plasma frequency and Fermi velocity", "method": {"name": "r²SCAN", "program": "The DFT code and BoltzTraP2 26.3.1", "known_error": "In our tests on 28 metals, its plasma frequencies missed the measured ones by 13% in the median and were mostly too high, most of all in the magnets Fe and FeSn, at 1.7 and 2.6 times the measured."}, "notes": ["BoltzTraP2 interpolated the bands from 1957 irreducible k-points. The sums over the Fermi surface are at 300 K, without spin–orbit coupling. The plasma frequency is Drude's, unscreened. All electrons are taken to have one mean free path λ, which isn't calculated. Correlations that make electrons heavier are left out."], "structure": {"cell": {"a": 6.401, "b": 11.092, "c": 6.4, "beta": 109.44}, "sites": [["Cu", "2a", 0, 0, 0], ["Sc", "4i", 0.2471, 0, 0.7538], ["Sc", "8j", 0.2538, 0.335, 0.7541], ["S", "2d", 0, 0.5, 0.5], ["S", "4g", 0, 0.3341, 0], ["S", "4h", 0, 0.1696, 0.5]], "relaxed_in": "r²SCAN", "starting_structure": "a calculated one from the Alexandria database"}, "values": {"plasma_frequency_eV": 2.53, "rms_fermi_velocity_1e5_m_per_s": 3.46, "resistivity_times_mean_free_path_1e-16_ohm_m2": 29.3, "lowest_plasma_frequency_eV": 2.3, "highest_plasma_frequency_eV": 2.67, "resistivity_times_mean_free_path_along_best_axis_1e-16_ohm_m2": 26.6, "resistivity_times_mean_free_path_along_worst_axis_1e-16_ohm_m2": 34.3}, "ground_state": {"method": "r²SCAN", "program": "dft", "energy_above_hull_meV_per_atom": 16, "magnetic_order": "none"}, "notes_on_the_results": {"notes": ["The plasma frequency is 2.67 eV at 8° from [10−1], 2.59 at 8° from [101] and 2.30 along b, with a root mean square of 2.53. On their own k-mesh, these sums have 0.36 states per eV and atom at the Fermi level.", "The resistivity times λ is 26.6 × 10⁻¹⁶ Ω m² at 5° from c, 28.0 at 5° from the normal to the bc plane and 34.3 along b, with a harmonic mean of 29.3."]}, "run_times": {"this_property": ["r²SCAN single point with band energies, 8 runs (12 atoms, 6×6×6 k-mesh): from 11 s (bands at 109 k-points) to 29 s (bands at 746 k-points) on 16 vCPUs (AMD EPYC), summing to 2.6 min.", "BoltzTraP2, band interpolation and Boltzmann transport, 4 runs (12 atoms, 6 bands): from 3 s (109 irreducible k-points) to 15 s (1,957 irreducible k-points) on 4 vCPUs (AMD EPYC), summing to 24 s.", "Together these used 44 vCPU-minutes."]}}